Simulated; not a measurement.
{"formula": "KLiMoCl6", "space_group": "Cc", "property": "orbital make-up of the electronic states", "method": {"name": "r²SCAN+U+rVV10 (U = 2.7 eV on Mo), with Löwdin's projections of the states", "program": "our DFT code", "known_error": "In our tests on eleven compounds of Cr to Ni, VASP's U, which acts on other orbitals than our DFT code's, gave the d states 1 to 9 points more of the valence edge, in one made the lowest empty state another band's, and moved the d states' centre up by up to 0.4 eV and the anion's p down by up to 0.6 in the five where those were compared, while another choice of orbitals often changes a share by 10 to 60% of itself."}, "notes": ["Our DFT code projects the states on free atoms' orbitals, made orthogonal by Löwdin's method, and our own script averages over energy, so counts and shares are approximate.", "A shell's centre is the mean energy of the middle 80% of its filled states, over all its element's atoms, and its marks are the means around their 10% and 90% points. Its count includes its share of the bonds, so a formally empty shell has one too.", "Energies are from the valence-band top, and states are counted down to −17 eV. A shell may have gaps between its marks, so its centre is a mean and needn't be a level. Weight in a distant band can pull a mark far out, and the centre too.", "The U lowers the filled states of the shell that it acts on and raises the empty ones, so these figures depend on its size.", "The shares of the highest filled and the lowest empty state are means over any states that are degenerate with them. Those within 0.3 eV can differ, since a flatter band nearby can outweigh that state.", "The rest of the states lies in shells that aren't named, such as most elements' outer s, or in no orbital, as between the atoms. Most metals' empty p shells aren't projected on, so their neighbours' counts and shares take in part of that weight.", "The remaining notes are on the crystal's structure and ground state.", "r²SCAN+U+rVV10 can choose the wrong magnetic order, or give one to a crystal that really has none.", "With a U, an order of the d orbitals can distort a crystal far more than it really does."], "caution": "The crystal's structure or ground state is in some doubt; see the notes after the results.", "structure": {"cell": {"a": 6.374, "b": 11.173, "c": 13.4, "beta": 90.65}, "sites": [["K", "4a", 0, 0.0018, 0], ["Li", "4a", 0.0097, 0.3383, 0.7495], ["Mo", "4a", 0.4988, 0.1668, 0.7497], ["Cl", "4a", 0.1338, 0.4929, 0.1448], ["Cl", "4a", 0.1742, 0.1878, 0.1476], ["Cl", "4a", 0.199, 0.1827, 0.6449], ["Cl", "4a", 0.3101, 0.3176, 0.3519], ["Cl", "4a", 0.3293, 0.3151, 0.8544], ["Cl", "4a", 0.3734, 0.012, 0.8536]], "relaxed_in": "r²SCAN+U+rVV10 (U = 2.7 eV on Mo)", "starting_structure": "a calculated one from the Alexandria database"}, "values": {"filled_shells": {"K 3p": {"electrons_per_atom": 6.0, "centre_eV": -11.75, "lower_mark_eV": -11.8, "upper_mark_eV": -11.7}, "Mo 4d": {"electrons_per_atom": 4.4, "centre_eV": null, "lower_mark_eV": null, "upper_mark_eV": -0.3}, "Cl 3p": {"electrons_per_atom": 5.5, "centre_eV": -2.05, "lower_mark_eV": -3.8, "upper_mark_eV": -0.8}}, "shares_within_0.3_eV_of_the_valence_band_top_percent": {"Cl 3p": 63, "Mo 4d": 35, "the rest": 2}, "shares_within_0.3_eV_of_the_conduction_band_bottom_percent": {"Mo 4d": 68, "Cl 3p": 28, "the rest": 3}, "shares_of_the_highest_filled_state_percent": {"Cl 3p": 66, "Mo 4d": 33, "the rest": 1}, "shares_of_the_lowest_empty_state_percent": {"Mo 4d": 69, "Cl 3p": 27, "the rest": 4}, "other_spins_edge_below_the_valence_band_top_eV": 0.72, "other_spins_edge_above_the_conduction_band_bottom_eV": 1.18, "top_and_bottom_have_opposite_spins": false}, "ground_state": {"method": "r²SCAN+U+rVV10", "program": "our DFT code", "energy_above_hull_meV_per_atom": 35, "magnetic_order": "ferromagnetic", "kind_of_order_is_decided_in_this_method": false}, "notes_on_the_results": {"notes": ["Part of Mo 4d lies far down, among the s bands, which pull its lower mark down to −7.6 eV, and can pull its centre too, which comes out at −3.29 eV, so neither is given as a value.", "The highest energy at which K 3p holds most of the states is −11.69 eV, and the next band begins 7.25 eV above that.", "The remaining notes are on the crystal's structure and ground state.", "The crystal's relaxation began in space group P-31c with 18 atoms in the primitive cell, and didn't keep that symmetry.", "The magnetic order is undecided, since the lowest states are too close to rank with confidence.", "The gap depends on the order: in r²SCAN+U+rVV10 and on the same k-points, another state, with opposed spins and no net moment, has a gap that is 0.06 eV wider.", "The electrons with a U may settle in several states, and this is the lowest that a search found in this cell.", "The gap in r²SCAN+U+rVV10 may be too narrow, but a U on Mo or W can also open a gap in a crystal that is really a metal."]}, "run_times": {"this_property": ["Our DFT code, r²SCAN+U+rVV10 single point with density of states (18 atoms, 75 k-points, 500-point k-mesh for the density of states, spin-polarised): 3.4 min on 16 vCPUs (Intel Xeon)."]}}